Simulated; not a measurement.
{"formula": "Zn2InAl", "space_group": "R-3m", "property": "electric field gradients and quadrupole couplings", "method": {"name": "r²SCAN", "program": "dft", "known_error": "In our tests on 74 crystals, 83 quadrupole couplings of various elements lay typically 10% from the measured ones, and within 25% four times in five, though small ones can be far off."}, "notes": ["The gradients are for atoms at rest. Vzz is the tensor's principal value of largest size. A coupling is the size of eQVzz/h, for the isotope's tabulated quadrupole moment Q (Stone, IAEA, INDC(NDS)-0833, 2021).", "Spin–orbit coupling is left out, which can move the gradients at and beside In. In our tests it moved some heavy elements' by next to nothing, and Bi's in Bi₂Se₃ by over half."], "caution": "Some of these results are doubtful; see the notes after them.", "structure": {"cell": {"a": 3.159, "c": 25.038}, "sites": [["Zn", "6c", 0, 0, 0.2443], ["In", "3a", 0, 0, 0], ["Al", "3b", 0, 0, 0.5]], "relaxed_in": "r²SCAN", "starting_structure": "a calculated one from the Alexandria database"}, "values": {"sites": {"Zn": {"Vzz_1e21_V_per_m2": -4.05, "asymmetry": 0.0, "isotope": "67Zn", "quadrupole_coupling_size_MHz": 11.9, "highest_NQR_line_MHz": 3.58}, "In": {"Vzz_1e21_V_per_m2": -9.02, "asymmetry": 0.0, "isotope": "115In", "quadrupole_coupling_size_MHz": 168, "highest_NQR_line_MHz": 28.1}, "Al": {"Vzz_1e21_V_per_m2": -2.17, "asymmetry": 0.0, "Vzz_axis": "along c", "isotope": "27Al", "quadrupole_coupling_size_MHz": 7.69, "highest_NQR_line_MHz": 2.31}}}, "ground_state": {"method": "r²SCAN", "program": "dft", "energy_above_hull_meV_per_atom": 119, "magnetic_order": "none"}, "notes_on_the_results": {"notes": ["By Löwdin's projections, Al's p orbital along the axis of Vzz holds 1.13 electrons, and the two across it 0.77 each on average. These counts move charge from anions to cations, so they compare only between sites with like neighbours, and to about 0.03 electron. In our tests such counts followed large changes of a gradient, but not always those of about 10%.", "At Zn and In, a coarser mesh of k-points may change the gradient by up to a quarter, or by 0.04 × 10²¹ V/m² where it is small."]}, "run_times": {"this_property": ["r²SCAN single point with electric field gradients, 2 runs (4 atoms): 12 s (6,272 k-points) and 23 s (16,000 k-points) on 16 vCPUs (Intel Xeon).", "r²SCAN single point (4 atoms, 3,267 k-points): 33 s on 4 vCPUs (Intel Xeon).", "Together these used 12 vCPU-minutes."]}}